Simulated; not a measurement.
{"formula": "Ba3CaU2O9", "space_group": "P-3m1", "property": "refractive index and optical absorption", "method": {"name": "r²SCAN+U by independent particles, moved to HSE06's gap, without excitons, local fields, phonons or spin–orbit coupling", "program": "dft", "known_error": "We have no test on magnets, and in our tests on 54 other crystals with direct gaps over 1.2 eV, it missed the refractive index measured below the gap by 3% on average."}, "notes": ["In a magnet one shift for all transitions is crude, and those within an ion's own shell, which colour many such crystals, are missing. With uranium, spin–orbit coupling could lower the edge by anything from almost nothing to about 1.2 eV, and no value from this spectrum is corrected for that. If p, d or f levels of uranium form a band edge, spin–orbit coupling mixes them, which can brighten a weak or forbidden transition, though not one that parity forbids. r²SCAN+U misplaces the f levels of uranium, so the transitions from or to them are unreliable.", "Spin–orbit coupling, which is left out, splits a partly filled f shell, and may change the gap and this spectrum markedly.", "The onsets share the error of HSE06's gap. We have no test on such magnets, and in our tests on four magnetic dioxides of actinides HSE06 missed the measured gap by 0.3 eV on average.", "The remaining notes are on the crystal's structure and ground state.", "The ground state's moments on uranium are the spins alone, without the orbital moments that spin–orbit coupling brings. The real moments on uranium, and their order, may be quite different, or they may vanish.", "In our tests on UO₂, CeO₂ and CeF₃, the gap in r²SCAN+U was about 1 to 3 eV too narrow (against the measured gaps in Chen and Kaltsoyannis, J. Phys. Chem. C 126, 11426, 2022; Lukens et al., Chemical Science, 2023; and Itoh et al., Journal of Luminescence, 2009).", "With spin–orbit coupling a gap in r²SCAN+U is usually too narrow, so it needn't be nearer the real one than the gap without.", "r²SCAN+U can choose the wrong magnetic order, or give one to a crystal that really has none."], "values": {"refractive_index_at_long_wavelengths": 1.98, "electronic_permittivity": 3.93, "refractive_index_at_589_nm": 2.02, "refractive_index_at_589_nm_by_polarisation": {"across c": 2.02, "along c": 2.03}, "birefringence_at_long_wavelengths": 0.012, "birefringence_at_589_nm": 0.013, "abbe_number": 35, "onset_of_direct_absorption_at_1_per_μm_eV": 5.23, "onset_above_band_gap_eV": 1.4, "onset_of_direct_absorption_at_10_per_μm_eV": 5.51, "direct_absorption_at_589_nm_per_μm": 0, "efficiency_of_an_ideal_solar_cell_0.5_μm_thick_by_direct_absorption_percent": 0.1}, "structure": {"cell": {"a": 6.191, "c": 7.605}, "sites": [["Ba", "1a", 0, 0, 0], ["Ba", "2d", "1/3", "2/3", 0.3518], ["Ca", "1b", 0, 0, 0.5], ["U", "2d", "1/3", "2/3", 0.8315], ["O", "3e", 0.5, 0, 0], ["O", "6i", 0.1738, 0.8262, 0.6739]], "relaxed_in": "r²SCAN+U (U = 1 eV on uranium)", "starting_structure": "a calculated one from the Alexandria database"}, "ground_state": {"method": "r²SCAN+U", "program": "dft", "energy_above_hull_meV_per_atom": 0, "magnetic_order": "antiferromagnetic"}, "notes_on_the_results": {"notes": ["Every transition is moved up by 1.18 eV, which makes the least direct gap 3.84 eV, as in HSE06. That is also its band gap, to within 0.02 eV.", "The transition across r²SCAN+U's least direct gap, at Γ, is weak: its Kane energy 2|p|²/m is 0.01 eV, as a mean over polarisations (0.02 across c and 0.00 along c). That is summed over the 2 transitions within about 0.03 eV of the lowest. The first transition at that point whose mean Kane energy is 1 eV or more lies 1.86 eV higher.", "Direct absorption that is under 1 per μm, but can still matter in a thick piece, begins at the least direct gap of 3.84 eV.", "The polarisations' onsets lie close together: their spread, from where one reaches 1 per μm to where all do, is 0.06 eV.", "Up to 11 eV, the mean ε₂, smoothed by 0.1 eV, has peaks of 3.2 at 5.9 eV and 7.7 at 8.6 eV."]}, "run_times": {"this_property": ["HSE06 single point with band energies, 2 runs (15 atoms, 36 k-points, bands at 3 k-points, spin-polarised): 88 s to 2.6 min each on 16 vCPUs (AMD EPYC).", "PBEsol+U single point, 2 runs (15 atoms, 18 k-points, spin-polarised): 20 to 25 s each on 4 vCPUs (Intel Xeon).", "PBEsol+U search for the lowest filling of the orbitals (15 atoms, 18 k-points, spin-polarised, light settings): 20 s on 4 vCPUs (Intel Xeon).", "r²SCAN+U single point with independent-particle optics, 2 runs (15 atoms, 144 k-points, spin-polarised): 3.5 min (1 k-point for the optics, 70 empty bands) and 42 min (96 empty bands, k·p interpolation between the k-points) on 4 vCPUs (Intel Xeon).", "Together these used 4.2 vCPU-hours."]}}